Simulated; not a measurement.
{"formula": "Rb2PoI6", "space_group": "I4/m", "property": "spin–orbit splittings at the band edges", "method": {"name": "r²SCAN with spin–orbit coupling", "program": "dft", "known_error": "In our tests on 11 semiconductors with no atom heavier than tellurium, r²SCAN's split-off energies were typically 5% under the measured ones (in Carrier and Wei, arXiv:cond-mat/0403409), while its gaps are usually too narrow, and its spin splittings have had only one test against measurement (Sakano et al., arXiv:1205.3005)."}, "notes": ["The bands, and so the gap, were made self-consistent with spin–orbit coupling, with no atom moved.", "The crystal has an inversion, which with time reversal keeps every level twofold, so no band's spins are split.", "Coordinates of k are in the reciprocal axes of the conventional cell.", "The remaining notes are on the crystal's structure and ground state.", "Nearly all the compounds of Po from which the hull is built are copies of like elements' compounds, so a missing competing phase is likelier than usual.", "Without spin–orbit coupling, the gap in r²SCAN+rVV10 of a compound of Pb, Bi or Po can be far wider than the real one, as it is in PbTe and Bi₂Te₃.", "With spin–orbit coupling a gap in r²SCAN+rVV10 is usually too narrow, so it needn't be nearer the real one than the gap without."], "values": {"r²SCAN_gap_without_the_coupling_eV": 2.08, "r²SCAN_gap_with_the_coupling_eV": 1.24, "valence_top_at": "zone-boundary point k = (0.5, 0.5, 0)", "conduction_bottom_at": "Γ", "valence_spin_splitting_meV": 0, "valence_spin_splitting_coefficient_α_eV_Å": 0, "conduction_spin_splitting_meV": 0, "conduction_spin_splitting_coefficient_α_eV_Å": 0}, "structure": {"cell": {"a": 8.006, "c": 12.275}, "sites": [["Rb", "4d", 0, 0.5, 0.25], ["Po", "2a", 0, 0, 0], ["I", "4e", 0, 0, 0.2453], ["I", "8h", 0.2027, 0.3154, 0]], "relaxed_in": "r²SCAN+rVV10", "starting_structure": "a guess, made by putting other elements into another crystal's structure, with its cell estimated from like compounds, by learned potentials and a fit to DFT's volumes"}, "ground_state": {"method": "r²SCAN+rVV10", "program": "dft", "energy_above_hull_meV_per_atom": 0, "magnetic_order": "none"}, "notes_on_the_results": {"notes": ["Without the coupling, the conduction edge at the zone-boundary point k = (0.5, 0, 0.5) has three levels within 1.10 eV. With it, the second pair of levels there lies 1.43 eV higher than the first, and the third 1.98 eV higher. The closest fit to one threefold level has a split-off energy of 1.46 eV. That doesn't count as a value, since levels so far apart may be unrelated, and fit by chance.", "Without the coupling, the valence edge isn't a threefold level that lies clear of the other bands, so it gets no split-off energy."]}, "run_times": {"this_property": ["r²SCAN single point, 2 runs (9 atoms): 5 s (3×3×3 k-mesh) and 11 s (5×5×5 k-mesh) on 4 vCPUs (AMD EPYC).", "r²SCAN single point with band energies, 4 runs (9 atoms, 3×3×3 k-mesh): from 8 s (bands at 15 k-points) to 17 s (bands at 52 k-points) on 4 vCPUs (AMD EPYC), summing to 48 s.", "r²SCAN+SOC single point with band energies (9 atoms, 3×3×3 k-mesh, with a search for the band edges over many further k-points): 3.2 min on 16 vCPUs (AMD EPYC).", "Together these used 55 vCPU-minutes."]}}